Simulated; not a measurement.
{"material": "amorphous Al₀.₉Sn₀.₁O₀.₉₄N₀.₄ on GaN", "family": "amorphous insulators on GaN and silicon carbide", "design": {"channel": "GaN", "host": "Al", "guest": "Sn", "share": 0.1, "nitrogen": 0.3}, "what": "one periodic stack of amorphous Al₀.₉Sn₀.₁O₀.₉₄N₀.₄ and GaN(0001), with two interfaces", "formula": "Al52Ga120Sn6H18N146O60", "method": "Quenched from the melt with the learned potential PET-MAD, and partly relaxed in r²SCAN with the channel's inner planes held. The barriers use this stack's line-up, HSE06 edges for the channel, and dielectric-dependent PBE0 edges for the vibrating glass. The channel is two mirrored halves, whose backs are capped with hydrogen and face each other across a gap.", "check_against_measurements": {"summary": "Barriers for holes were compared with 18 photoemission values from three groups, mostly of simple oxides on GaN. A change of insulator within one group's values was 0.63 eV off, against 1.03 eV for predicting no change, but among the metal oxides alone it was hardly better than predicting no change. Barriers for electrons failed the same check (1.6 eV off, no better than no change), and oxynitrides, the interface's own dipole and the other properties are unchecked.", "properties": {"barrier for holes": {"bar": "missed, with an error in a change of 0.63 eV, where 0.5 was allowed and predicting no change gives 1.03", "least_change_taken_as_resolved": "0.65 eV"}}, "failed": {"barrier for electrons": "an error in a change of 1.63 eV, against a bar of 0.50 and 1.60 for predicting no change"}}, "known_limit": "Against 12 measured cases on GaN and SiC, ten of this method's conduction edges were within about 0.8 eV, as often high as low. MgO's was about 3 eV too low, and that of an oxide of Al and Ti 1.5 eV too high. So a change in the barrier for electrons between insulators was no better than predicting none.", "caveats": ["By our own rule, a cell is partly crystallised if its cations' strongest Bragg peak is over half a perfect crystal's. Glassy ones have 0.15 to 0.4 of it, and some lie between.", "The hybrid's gaps of these glasses can miss those of real films by about 2 eV either way. Silica's is 9.9 eV against a measured 8.9 (Afanas'ev and Stesmans, 2000), and MgO's barriers on GaN are 2.3 eV for holes and 0.1 for electrons, against a measured 1.2 and 2.8 (Supardan and colleagues, 2019)."], "against_photoemission": "This very pair wasn't compared. In the check's Al₂O₃ on GaN, the insulator's conduction edge over the channel's valence edge is 0.13 eV above the median of 3 series of measurements (whose values span 0.8 eV), and the barrier for holes is within 0.1 eV of the median of 2 series of measurements (whose values span 0.8 eV). Nitrogen moves the valence edge, and this design may miss by another amount.", "quench_ps": 13.8, "partly_crystallised": false, "strongest_bragg_peak_of_the_cations": 0.243, "barriers_ev": {"electrons": 0.399, "holes": 0.841}, "r2scan_gap_at_one_k_point_ev": 1.796, "largest_force_left_ev_angstrom": 0.072, "structure_from_learned_potential": {"lattice_angstrom": [[9.567, 5.524, 0.0], [-9.567, 5.524, 0.0], [0.0, 0.0, 45.854]], "sites_fractional": [["Ga", 0.9972, 0.4978, 0.6121], ["Ga", 0.1697, 0.8421, 0.6149], ["Ga", 0.006, 0.0089, 0.6114], ["Ga", 0.1645, 0.3372, 0.6118], ["Ga", 0.3371, 0.6717, 0.6127], ["Ga", 0.3379, 0.1766, 0.6116], ["Ga", 0.4989, 0.5078, 0.6099], ["Ga", 0.6709, 0.8411, 0.613], ["Ga", 0.4958, 0.0042, 0.6098], ["Ga", 0.6649, 0.3358, 0.6101], ["Ga", 0.8333, 0.6683, 0.6117], ["Ga", 0.8305, 0.1653, 0.6105], ["N", 0.1658, 0.671, 0.6005], ["N", 0.3303, 0.0048, 0.5975], ["N", 0.1701, 0.1733, 0.5974], ["N", 0.3311, 0.5032, 0.5972], ["N", 0.5027, 0.8387, 0.598], ["N", 0.5022, 0.342, 0.5966], ["N", 0.6692, 0.6733, 0.5983], ["N", 0.8371, 0.0016, 0.5968], ["N", 0.6648, 0.1698, 0.597], ["N", 0.8344, 0.5037, 0.5978], ["N", 0.001, 0.8366, 0.5997], ["N", 0.9978, 0.3347, 0.597], ["Ga", 0.1666, 0.6676, 0.5565], ["Ga", 0.3322, 0.0002, 0.5552], ["Ga", 0.1671, 0.1676, 0.5552], ["Ga", 0.3325, 0.5001, 0.555], ["Ga", 0.5006, 0.8337, 0.5554], ["Ga", 0.4999, 0.334, 0.5546], ["Ga", 0.6673, 0.668, 0.5553], ["Ga", 0.8338, 0.9998, 0.5549], ["Ga", 0.6667, 0.167, 0.5547], ["Ga", 0.8338, 0.5005, 0.5551], ["Ga", 0.0008, 0.834, 0.556], ["Ga", 0.9999, 0.3335, 0.555], ["N", 0.0, 0.5, 0.5413], ["N", 0.1667, 0.8333, 0.5413], ["N", 0.0, 0.0, 0.5413], ["N", 0.1667, 0.3333, 0.5413], ["N", 0.3333, 0.6667, 0.5413], ["N", 0.3333, 0.1667, 0.5413], ["N", 0.5, 0.5, 0.5413], ["N", 0.6667, 0.8333, 0.5413], ["N", 0.5, 0.0, 0.5413], ["N", 0.6667, 0.3333, 0.5413], ["N", 0.8333, 0.6667, 0.5413], ["N", 0.8333, 0.1667, 0.5413], ["Ga", 0.0, 0.5, 0.4986], ["Ga", 0.1667, 0.8333, 0.4986], ["Ga", 0.0, 0.0, 0.4986], ["Ga", 0.1667, 0.3333, 0.4986], ["Ga", 0.3333, 0.6667, 0.4986], ["Ga", 0.3333, 0.1667, 0.4986], ["Ga", 0.5, 0.5, 0.4986], ["Ga", 0.6667, 0.8333, 0.4986], ["Ga", 0.5, 0.0, 0.4986], ["Ga", 0.6667, 0.3333, 0.4986], ["Ga", 0.8333, 0.6667, 0.4986], ["Ga", 0.8333, 0.1667, 0.4986], ["N", 0.1667, 0.6667, 0.4847], ["N", 0.3333, 1.0, 0.4847], ["N", 0.1667, 0.1667, 0.4847], ["N", 0.3333, 0.5, 0.4847], ["N", 0.5, 0.8333, 0.4847], ["N", 0.5, 0.3333, 0.4847], ["N", 0.6667, 0.6667, 0.4847], ["N", 0.8333, 1.0, 0.4847], ["N", 0.6667, 0.1667, 0.4847], ["N", 0.8333, 0.5, 0.4847], ["N", 0.0, 0.8333, 0.4847], ["N", 1.0, 0.3333, 0.4847], ["Ga", 0.1667, 0.6667, 0.442], ["Ga", 0.3333, 1.0, 0.442], ["Ga", 0.1667, 0.1667, 0.442], ["Ga", 0.3333, 0.5, 0.442], ["Ga", 0.5, 0.8333, 0.442], ["Ga", 0.5, 0.3333, 0.442], ["Ga", 0.6667, 0.6667, 0.442], ["Ga", 0.8333, 1.0, 0.442], ["Ga", 0.6667, 0.1667, 0.442], ["Ga", 0.8333, 0.5, 0.442], ["Ga", 0.0, 0.8333, 0.442], ["Ga", 1.0, 0.3333, 0.442], ["N", 0.0, 0.5, 0.428], ["N", 0.1667, 0.8333, 0.428], ["N", 0.0, 0.0, 0.428], ["N", 0.1667, 0.3333, 0.428], ["N", 0.3333, 0.6667, 0.428], ["N", 0.3333, 0.1667, 0.428], ["N", 0.5, 0.5, 0.428], ["N", 0.6667, 0.8333, 0.428], ["N", 0.5, 0.0, 0.428], ["N", 0.6667, 0.3333, 0.428], ["N", 0.8333, 0.6667, 0.428], ["N", 0.8333, 0.1667, 0.428], ["Ga", 0.0, 0.5, 0.3853], ["Ga", 0.1667, 0.8333, 0.3853], ["Ga", 0.0, 0.0, 0.3853], ["Ga", 0.1667, 0.3333, 0.3853], ["Ga", 0.3333, 0.6667, 0.3853], ["Ga", 0.3333, 0.1667, 0.3853], ["Ga", 0.5, 0.5, 0.3853], ["Ga", 0.6667, 0.8333, 0.3853], ["Ga", 0.5, 0.0, 0.3853], ["Ga", 0.6667, 0.3333, 0.3853], ["Ga", 0.8333, 0.6667, 0.3853], ["Ga", 0.8333, 0.1667, 0.3853], ["N", 0.1667, 0.6667, 0.3714], ["N", 0.3333, 1.0, 0.3714], ["N", 0.1667, 0.1667, 0.3714], ["N", 0.3333, 0.5, 0.3714], ["N", 0.5, 0.8333, 0.3714], ["N", 0.5, 0.3333, 0.3714], ["N", 0.6667, 0.6667, 0.3714], ["N", 0.8333, 1.0, 0.3714], ["N", 0.6667, 0.1667, 0.3714], ["N", 0.8333, 0.5, 0.3714], ["N", 0.0, 0.8333, 0.3714], ["N", 1.0, 0.3333, 0.3714], ["H", 0.3333, 1.0, 0.3491], ["H", 0.1667, 0.1667, 0.3491], ["H", 0.3333, 0.5, 0.3491], ["H", 0.5, 0.8333, 0.3491], ["H", 0.6667, 0.6667, 0.3491], ["H", 0.6667, 0.1667, 0.3491], ["H", 0.8333, 0.5, 0.3491], ["H", 0.0, 0.8333, 0.3491], ["H", 1.0, 0.3333, 0.3491], ["Ga", 0.9974, 0.4942, 0.9994], ["Ga", 0.1687, 0.832, 0.9981], ["Ga", 0.9991, 0.9927, 0.9981], ["Ga", 0.1735, 0.3313, 0.9949], ["Ga", 0.3332, 0.6642, 0.0005], ["Ga", 0.3385, 0.1701, 0.0012], ["Ga", 0.5069, 0.5087, 0.9992], ["Ga", 0.6675, 0.8335, 0.0023], ["Ga", 0.5009, 0.0024, 0.0037], ["Ga", 0.672, 0.3316, 0.9995], ["Ga", 0.8334, 0.6628, 0.9993], ["Ga", 0.8316, 0.1612, 0.0027], ["N", 0.1656, 0.662, 0.0132], ["N", 0.333, 0.0017, 0.0147], ["N", 0.1671, 0.1648, 0.0121], ["N", 0.3336, 0.4966, 0.0128], ["N", 0.4998, 0.8322, 0.0144], ["N", 0.5067, 0.3403, 0.0132], ["N", 0.6679, 0.6691, 0.0146], ["N", 0.8349, 0.9958, 0.0149], ["N", 0.6687, 0.1677, 0.0164], ["N", 0.8339, 0.4973, 0.0145], ["N", 0.0025, 0.8303, 0.0137], ["N", 0.0063, 0.3299, 0.0121], ["Ga", 0.1661, 0.6664, 0.056], ["Ga", 0.3321, 0.9998, 0.0569], ["Ga", 0.166, 0.1666, 0.0555], ["Ga", 0.3328, 0.4985, 0.0559], ["Ga", 0.4999, 0.8328, 0.0572], ["Ga", 0.5019, 0.335, 0.0562], ["Ga", 0.6671, 0.6664, 0.0569], ["Ga", 0.8341, 0.9993, 0.0571], ["Ga", 0.6672, 0.1678, 0.0578], ["Ga", 0.8334, 0.4997, 0.0565], ["Ga", 0.0006, 0.8331, 0.0559], ["Ga", 0.0023, 0.3338, 0.0557], ["N", 0.0, 0.5, 0.0706], ["N", 0.1667, 0.8333, 0.0706], ["N", 0.0, 0.0, 0.0706], ["N", 0.1667, 0.3333, 0.0706], ["N", 0.3333, 0.6667, 0.0706], ["N", 0.3333, 0.1667, 0.0706], ["N", 0.5, 0.5, 0.0706], ["N", 0.6667, 0.8333, 0.0706], ["N", 0.5, 0.0, 0.0706], ["N", 0.6667, 0.3333, 0.0706], ["N", 0.8333, 0.6667, 0.0706], ["N", 0.8333, 0.1667, 0.0706], ["Ga", 0.0, 0.5, 0.1133], ["Ga", 0.1667, 0.8333, 0.1133], ["Ga", 0.0, 0.0, 0.1133], ["Ga", 0.1667, 0.3333, 0.1133], ["Ga", 0.3333, 0.6667, 0.1133], ["Ga", 0.3333, 0.1667, 0.1133], ["Ga", 0.5, 0.5, 0.1133], ["Ga", 0.6667, 0.8333, 0.1133], ["Ga", 0.5, 0.0, 0.1133], ["Ga", 0.6667, 0.3333, 0.1133], ["Ga", 0.8333, 0.6667, 0.1133], ["Ga", 0.8333, 0.1667, 0.1133], ["N", 0.1667, 0.6667, 0.1272], ["N", 0.3333, 1.0, 0.1272], ["N", 0.1667, 0.1667, 0.1272], ["N", 0.3333, 0.5, 0.1272], ["N", 0.5, 0.8333, 0.1272], ["N", 0.5, 0.3333, 0.1272], ["N", 0.6667, 0.6667, 0.1272], ["N", 0.8333, 1.0, 0.1272], ["N", 0.6667, 0.1667, 0.1272], ["N", 0.8333, 0.5, 0.1272], ["N", 0.0, 0.8333, 0.1272], ["N", 1.0, 0.3333, 0.1272], ["Ga", 0.1667, 0.6667, 0.1699], ["Ga", 0.3333, 1.0, 0.1699], ["Ga", 0.1667, 0.1667, 0.1699], ["Ga", 0.3333, 0.5, 0.1699], ["Ga", 0.5, 0.8333, 0.1699], ["Ga", 0.5, 0.3333, 0.1699], ["Ga", 0.6667, 0.6667, 0.1699], ["Ga", 0.8333, 1.0, 0.1699], ["Ga", 0.6667, 0.1667, 0.1699], ["Ga", 0.8333, 0.5, 0.1699], ["Ga", 0.0, 0.8333, 0.1699], ["Ga", 1.0, 0.3333, 0.1699], ["N", 0.0, 0.5, 0.1839], ["N", 0.1667, 0.8333, 0.1839], ["N", 0.0, 0.0, 0.1839], ["N", 0.1667, 0.3333, 0.1839], ["N", 0.3333, 0.6667, 0.1839], ["N", 0.3333, 0.1667, 0.1839], ["N", 0.5, 0.5, 0.1839], ["N", 0.6667, 0.8333, 0.1839], ["N", 0.5, 0.0, 0.1839], ["N", 0.6667, 0.3333, 0.1839], ["N", 0.8333, 0.6667, 0.1839], ["N", 0.8333, 0.1667, 0.1839], ["Ga", 0.0, 0.5, 0.2266], ["Ga", 0.1667, 0.8333, 0.2266], ["Ga", 0.0, 0.0, 0.2266], ["Ga", 0.1667, 0.3333, 0.2266], ["Ga", 0.3333, 0.6667, 0.2266], ["Ga", 0.3333, 0.1667, 0.2266], ["Ga", 0.5, 0.5, 0.2266], ["Ga", 0.6667, 0.8333, 0.2266], ["Ga", 0.5, 0.0, 0.2266], ["Ga", 0.6667, 0.3333, 0.2266], ["Ga", 0.8333, 0.6667, 0.2266], ["Ga", 0.8333, 0.1667, 0.2266], ["N", 0.1667, 0.6667, 0.2405], ["N", 0.3333, 1.0, 0.2405], ["N", 0.1667, 0.1667, 0.2405], ["N", 0.3333, 0.5, 0.2405], ["N", 0.5, 0.8333, 0.2405], ["N", 0.5, 0.3333, 0.2405], ["N", 0.6667, 0.6667, 0.2405], ["N", 0.8333, 1.0, 0.2405], ["N", 0.6667, 0.1667, 0.2405], ["N", 0.8333, 0.5, 0.2405], ["N", 0.0, 0.8333, 0.2405], ["N", 1.0, 0.3333, 0.2405], ["H", 0.3333, 1.0, 0.2628], ["H", 0.1667, 0.1667, 0.2628], ["H", 0.3333, 0.5, 0.2628], ["H", 0.5, 0.8333, 0.2628], ["H", 0.6667, 0.6667, 0.2628], ["H", 0.6667, 0.1667, 0.2628], ["H", 0.8333, 0.5, 0.2628], ["H", 0.0, 0.8333, 0.2628], ["H", 1.0, 0.3333, 0.2628], ["O", 0.9801, 0.7051, 0.916], ["O", 0.6597, 0.829, 0.9561], ["Al", 0.533, 0.7576, 0.7846], ["O", 0.584, 0.0199, 0.7602], ["N", 0.1916, 0.5597, 0.7073], ["O", 0.8147, 0.0087, 0.7441], ["Al", 0.5562, 0.3821, 0.8717], ["O", 0.9857, 0.8325, 0.8606], ["N", 0.5706, 0.0173, 0.8622], ["Al", 0.8775, 0.5545, 0.9404], ["O", 0.7109, 0.1126, 0.9154], ["O", 0.8656, 0.453, 0.7026], ["Al", 0.8073, 0.4795, 0.6692], ["O", 0.817, 0.2524, 0.7357], ["O", 0.7923, 0.8135, 0.9058], ["O", 0.923, 0.2073, 0.779], ["O", 0.3122, 0.1376, 0.7541], ["Al", 0.8324, 0.4099, 0.876], ["O", 0.485, 0.8538, 0.9216], ["O", 0.6096, 0.2735, 0.7488], ["Sn", 0.2829, 0.5045, 0.676], ["Al", 0.7368, 0.7606, 0.8155], ["N", 0.2021, 0.8303, 0.9585], ["N", 0.1217, 0.2143, 0.7509], ["Al", 0.1032, 0.0361, 0.7696], ["Al", 0.9013, 0.923, 0.8762], ["O", 0.2614, 0.6379, 0.8599], ["Al", 0.2988, 0.1406, 0.8188], ["O", 0.7833, 0.5578, 0.7469], ["Al", 0.2906, 0.2699, 0.732], ["O", 0.3052, 0.8869, 0.7521], ["O", 0.4607, 0.4029, 0.746], ["N", 0.2055, 0.3178, 0.9507], ["Al", 0.1544, 0.659, 0.8845], ["O", 0.4938, 0.5288, 0.9571], ["Al", 0.8767, 0.0262, 0.6721], ["Al", 0.39, 0.3571, 0.9433], ["N", 0.3577, 0.2007, 0.6527], ["Al", 0.6241, 0.5264, 0.7312], ["Al", 0.7537, 0.4783, 0.8147], ["O", 0.8776, 0.2843, 0.8697], ["O", 0.035, 0.3102, 0.8264], ["Al", 0.8713, 0.2785, 0.8079], ["N", 0.8162, 0.1408, 0.651], ["O", 0.8442, 0.6772, 0.8155], ["O", 0.5853, 0.4092, 0.8005], ["Sn", 0.1603, 0.3351, 0.7897], ["N", 0.2526, 0.8375, 0.8984], ["Al", 0.7498, 0.1077, 0.8788], ["Al", 0.8315, 0.8717, 0.7316], ["Al", 0.0389, 0.5839, 0.7086], ["Sn", 0.2636, 0.6609, 0.7469], ["N", 0.2003, 0.3572, 0.8821], ["O", 0.678, 0.705, 0.7208], ["N", 0.1268, 0.9943, 0.8081], ["O", 0.4829, 0.6289, 0.8998], ["O", 0.0326, 0.0355, 0.653], ["Al", 0.4813, 0.2838, 0.7726], ["Al", 0.6249, 0.1236, 0.7272], ["O", 0.8252, 0.6468, 0.6538], ["O", 0.6539, 0.3555, 0.6505], ["N", 0.1434, 0.3291, 0.6533], ["Al", 0.6344, 0.0053, 0.6655], ["N", 0.9705, 0.8736, 0.7529], ["Sn", 0.2701, 0.2041, 0.8841], ["Al", 0.0246, 0.2643, 0.8633], ["Al", 0.9416, 0.188, 0.7367], ["O", 0.951, 0.461, 0.96], ["N", 0.6938, 0.865, 0.655], ["O", 0.3536, 0.6716, 0.9599], ["N", 0.689, 0.3604, 0.8498], ["Al", 0.0355, 0.8136, 0.8221], ["O", 0.1864, 0.8896, 0.6549], ["O", 0.7969, 0.1299, 0.9637], ["O", 0.5033, 0.5185, 0.6517], ["N", 0.3206, 0.3032, 0.8018], ["O", 0.6724, 0.2972, 0.959], ["O", 0.4553, 0.0801, 0.7056], ["Al", 0.6395, 0.9877, 0.9445], ["Al", 0.0459, 0.1414, 0.9368], ["Al", 0.7969, 0.395, 0.7498], ["Al", 0.1971, 0.1882, 0.6718], ["N", 0.7068, 0.8963, 0.8001], ["O", 0.4449, 0.3475, 0.9069], ["Al", 0.4642, 0.4721, 0.8157], ["O", 0.3865, 0.2084, 0.9606], ["Al", 0.5082, 0.1607, 0.9462], ["O", 0.4866, 0.0085, 0.6507], ["Al", 0.7464, 0.0492, 0.7772], ["N", 0.0497, 0.6201, 0.749], ["O", 0.4399, 0.1136, 0.8022], ["O", 0.5794, 0.6341, 0.7982], ["N", 0.9762, 0.9757, 0.957], ["N", 0.1883, 0.5368, 0.7861], ["Al", 0.305, 0.0162, 0.7278], ["O", 0.1803, 0.5761, 0.9161], ["O", 0.3611, 0.6732, 0.652], ["O", 0.5126, 0.5063, 0.8561], ["N", 0.0961, 0.0521, 0.9045], ["O", 0.6297, 0.4828, 0.6936], ["Al", 0.1515, 0.4042, 0.9211], ["O", 0.4517, 0.104, 0.9115], ["Al", 0.2891, 0.7568, 0.9355], ["O", 0.8222, 0.4101, 0.9141], ["O", 0.5153, 0.0189, 0.9637], ["O", 0.0159, 0.7347, 0.7022], ["Al", 0.431, 0.9627, 0.7816], ["O", 0.724, 0.5624, 0.8856], ["Al", 0.604, 0.9492, 0.8267], ["O", 0.9802, 0.2585, 0.9233], ["Al", 0.3552, 0.0435, 0.6705], ["O", 0.9726, 0.186, 0.6969], ["Al", 0.963, 0.2972, 0.6673], ["O", 0.8964, 0.0769, 0.8694], ["O", 0.6616, 0.0279, 0.7015], ["Al", 0.8206, 0.8103, 0.9449], ["N", 0.2036, 0.05, 0.6994], ["O", 0.7304, 0.796, 0.8538], ["Al", 0.6425, 0.6666, 0.8814], ["Al", 0.2797, 0.6576, 0.8204], ["O", 0.8885, 0.8895, 0.6934], ["N", 0.8051, 0.6488, 0.9594], ["Al", 0.576, 0.1712, 0.8354], ["O", 0.9506, 0.4522, 0.6523], ["Al", 0.0399, 0.5719, 0.7875], ["O", 0.1161, 0.709, 0.8142], ["Al", 0.3493, 0.5329, 0.8668], ["N", 0.4311, 0.8266, 0.8065], ["N", 0.6975, 0.1322, 0.8131], ["Al", 0.445, 0.9594, 0.894], ["Al", 0.0585, 0.8934, 0.6824], ["Al", 0.9053, 0.6778, 0.8817], ["O", 0.3541, 0.5438, 0.8276], ["Sn", 0.6867, 0.6946, 0.6754], ["Al", 0.9562, 0.714, 0.7414], ["N", 0.4007, 0.2037, 0.854], ["O", 0.9801, 0.5779, 0.8685], ["Sn", 0.1432, 0.9075, 0.9255], ["N", 0.862, 0.4293, 0.7926], ["Al", 0.507, 0.3672, 0.6664], ["Al", 0.8309, 0.2799, 0.9393], ["O", 0.4566, 0.7056, 0.7506], ["O", 0.3161, 0.3446, 0.6958], ["Al", 0.495, 0.683, 0.9384]]}, "structure_after_r2scan": {"lattice_angstrom": [[9.567, 5.524, 0.0], [-9.567, 5.524, 0.0], [0.0, 0.0, 45.854]], "sites_fractional": [["Ga", 0.998, 0.4988, 0.6098], ["Ga", 0.1677, 0.8391, 0.6144], ["Ga", 0.0053, 0.0085, 0.6116], ["Ga", 0.1605, 0.3353, 0.613], ["Ga", 0.337, 0.6694, 0.6134], ["Ga", 0.3373, 0.175, 0.6121], ["Ga", 0.499, 0.5064, 0.6105], ["Ga", 0.6711, 0.842, 0.6132], ["Ga", 0.4947, 0.0028, 0.6106], ["Ga", 0.667, 0.3352, 0.6088], ["Ga", 0.8327, 0.667, 0.6111], ["Ga", 0.8305, 0.1667, 0.6117], ["N", 0.1684, 0.6715, 0.5998], ["N", 0.3297, 0.0036, 0.5977], ["N", 0.17, 0.1731, 0.5978], ["N", 0.3306, 0.5008, 0.598], ["N", 0.5017, 0.8375, 0.5984], ["N", 0.5018, 0.3409, 0.5969], ["N", 0.668, 0.6728, 0.5986], ["N", 0.8371, 0.0027, 0.5973], ["N", 0.6637, 0.1672, 0.597], ["N", 0.8334, 0.5042, 0.5964], ["N", 0.9999, 0.8361, 0.5994], ["N", 0.9968, 0.3326, 0.5965], ["Ga", 0.1678, 0.6682, 0.5562], ["Ga", 0.3326, 0.0004, 0.5554], ["Ga", 0.1673, 0.1681, 0.5555], ["Ga", 0.3321, 0.4996, 0.5555], ["Ga", 0.5004, 0.8336, 0.5557], ["Ga", 0.4996, 0.334, 0.5548], ["Ga", 0.667, 0.668, 0.5555], ["Ga", 0.8339, 0.0002, 0.5553], ["Ga", 0.6666, 0.1663, 0.5548], ["Ga", 0.8335, 0.5008, 0.5544], ["Ga", 0.0006, 0.8341, 0.5559], ["Ga", 0.9997, 0.3325, 0.5549], ["N", 0.0, 0.5, 0.5413], ["N", 0.1667, 0.8333, 0.5413], ["N", 0.0, 0.0, 0.5413], ["N", 0.1667, 0.3333, 0.5413], ["N", 0.3333, 0.6667, 0.5413], ["N", 0.3333, 0.1667, 0.5413], ["N", 0.5, 0.5, 0.5413], ["N", 0.6667, 0.8333, 0.5413], ["N", 0.5, 0.0, 0.5413], ["N", 0.6667, 0.3333, 0.5413], ["N", 0.8333, 0.6667, 0.5413], ["N", 0.8333, 0.1667, 0.5413], ["Ga", 0.0, 0.5, 0.4986], ["Ga", 0.1667, 0.8333, 0.4986], ["Ga", 0.0, 0.0, 0.4986], ["Ga", 0.1667, 0.3333, 0.4986], ["Ga", 0.3333, 0.6667, 0.4986], ["Ga", 0.3333, 0.1667, 0.4986], ["Ga", 0.5, 0.5, 0.4986], ["Ga", 0.6667, 0.8333, 0.4986], ["Ga", 0.5, 0.0, 0.4986], ["Ga", 0.6667, 0.3333, 0.4986], ["Ga", 0.8333, 0.6667, 0.4986], ["Ga", 0.8333, 0.1667, 0.4986], ["N", 0.1667, 0.6667, 0.4847], ["N", 0.3333, 1.0, 0.4847], ["N", 0.1667, 0.1667, 0.4847], ["N", 0.3333, 0.5, 0.4847], ["N", 0.5, 0.8333, 0.4847], ["N", 0.5, 0.3333, 0.4847], ["N", 0.6667, 0.6667, 0.4847], ["N", 0.8333, 1.0, 0.4847], ["N", 0.6667, 0.1667, 0.4847], ["N", 0.8333, 0.5, 0.4847], ["N", 0.0, 0.8333, 0.4847], ["N", 1.0, 0.3333, 0.4847], ["Ga", 0.1667, 0.6667, 0.442], ["Ga", 0.3333, 1.0, 0.442], ["Ga", 0.1667, 0.1667, 0.442], ["Ga", 0.3333, 0.5, 0.442], ["Ga", 0.5, 0.8333, 0.442], ["Ga", 0.5, 0.3333, 0.442], ["Ga", 0.6667, 0.6667, 0.442], ["Ga", 0.8333, 1.0, 0.442], ["Ga", 0.6667, 0.1667, 0.442], ["Ga", 0.8333, 0.5, 0.442], ["Ga", 0.0, 0.8333, 0.442], ["Ga", 1.0, 0.3333, 0.442], ["N", 0.0, 0.5, 0.428], ["N", 0.1667, 0.8333, 0.428], ["N", 0.0, 0.0, 0.428], ["N", 0.1667, 0.3333, 0.428], ["N", 0.3333, 0.6667, 0.428], ["N", 0.3333, 0.1667, 0.428], ["N", 0.5, 0.5, 0.428], ["N", 0.6667, 0.8333, 0.428], ["N", 0.5, 0.0, 0.428], ["N", 0.6667, 0.3333, 0.428], ["N", 0.8333, 0.6667, 0.428], ["N", 0.8333, 0.1667, 0.428], ["Ga", 0.0, 0.5, 0.3853], ["Ga", 0.1667, 0.8333, 0.3853], ["Ga", 0.0, 0.0, 0.3853], ["Ga", 0.1667, 0.3333, 0.3853], ["Ga", 0.3333, 0.6667, 0.3853], ["Ga", 0.3333, 0.1667, 0.3853], ["Ga", 0.5, 0.5, 0.3853], ["Ga", 0.6667, 0.8333, 0.3853], ["Ga", 0.5, 0.0, 0.3853], ["Ga", 0.6667, 0.3333, 0.3853], ["Ga", 0.8333, 0.6667, 0.3853], ["Ga", 0.8333, 0.1667, 0.3853], ["N", 0.1667, 0.6667, 0.3714], ["N", 0.3333, 1.0, 0.3714], ["N", 0.1667, 0.1667, 0.3714], ["N", 0.3333, 0.5, 0.3714], ["N", 0.5, 0.8333, 0.3714], ["N", 0.5, 0.3333, 0.3714], ["N", 0.6667, 0.6667, 0.3714], ["N", 0.8333, 1.0, 0.3714], ["N", 0.6667, 0.1667, 0.3714], ["N", 0.8333, 0.5, 0.3714], ["N", 0.0, 0.8333, 0.3714], ["N", 1.0, 0.3333, 0.3714], ["H", 0.3333, 1.0, 0.3491], ["H", 0.1667, 0.1667, 0.3491], ["H", 0.3333, 0.5, 0.3491], ["H", 0.5, 0.8333, 0.3491], ["H", 0.6667, 0.6667, 0.3491], ["H", 0.6667, 0.1667, 0.3491], ["H", 0.8333, 0.5, 0.3491], ["H", 0.0, 0.8333, 0.3491], ["H", 1.0, 0.3333, 0.3491], ["Ga", 0.9953, 0.4912, 0.9997], ["Ga", 0.167, 0.8291, 0.9984], ["Ga", 0.9962, 0.9892, 0.9986], ["Ga", 0.1716, 0.3281, 0.9954], ["Ga", 0.3307, 0.6611, 0.0008], ["Ga", 0.3365, 0.1672, 0.0016], ["Ga", 0.5052, 0.5059, 0.9994], ["Ga", 0.6658, 0.8313, 0.0024], ["Ga", 0.4995, 0.9999, 0.0039], ["Ga", 0.6696, 0.3288, 0.9996], ["Ga", 0.8315, 0.6595, 0.9996], ["Ga", 0.8296, 0.1585, 0.0029], ["N", 0.1637, 0.6592, 0.0135], ["N", 0.3317, 0.9992, 0.0148], ["N", 0.1653, 0.1619, 0.0124], ["N", 0.3321, 0.4941, 0.0131], ["N", 0.4982, 0.8296, 0.0144], ["N", 0.5051, 0.338, 0.0134], ["N", 0.6663, 0.667, 0.0147], ["N", 0.8328, 0.9935, 0.0152], ["N", 0.6671, 0.1657, 0.0165], ["N", 0.832, 0.494, 0.0147], ["N", 0.0009, 0.8274, 0.014], ["N", 0.0044, 0.3271, 0.0123], ["Ga", 0.1657, 0.6659, 0.0561], ["Ga", 0.3319, 0.9996, 0.057], ["Ga", 0.1657, 0.1663, 0.0557], ["Ga", 0.3325, 0.4981, 0.056], ["Ga", 0.4998, 0.8326, 0.0572], ["Ga", 0.5017, 0.3348, 0.0563], ["Ga", 0.6668, 0.6663, 0.057], ["Ga", 0.8338, 0.999, 0.0572], ["Ga", 0.6671, 0.1677, 0.0578], ["Ga", 0.833, 0.4993, 0.0566], ["Ga", 0.0004, 0.8327, 0.056], ["Ga", 0.002, 0.3333, 0.0557], ["N", 0.0, 0.5, 0.0706], ["N", 0.1667, 0.8333, 0.0706], ["N", 0.0, 0.0, 0.0706], ["N", 0.1667, 0.3333, 0.0706], ["N", 0.3333, 0.6667, 0.0706], ["N", 0.3333, 0.1667, 0.0706], ["N", 0.5, 0.5, 0.0706], ["N", 0.6667, 0.8333, 0.0706], ["N", 0.5, 0.0, 0.0706], ["N", 0.6667, 0.3333, 0.0706], ["N", 0.8333, 0.6667, 0.0706], ["N", 0.8333, 0.1667, 0.0706], ["Ga", 0.0, 0.5, 0.1133], ["Ga", 0.1667, 0.8333, 0.1133], ["Ga", 0.0, 0.0, 0.1133], ["Ga", 0.1667, 0.3333, 0.1133], ["Ga", 0.3333, 0.6667, 0.1133], ["Ga", 0.3333, 0.1667, 0.1133], ["Ga", 0.5, 0.5, 0.1133], ["Ga", 0.6667, 0.8333, 0.1133], ["Ga", 0.5, 0.0, 0.1133], ["Ga", 0.6667, 0.3333, 0.1133], ["Ga", 0.8333, 0.6667, 0.1133], ["Ga", 0.8333, 0.1667, 0.1133], ["N", 0.1667, 0.6667, 0.1272], ["N", 0.3333, 1.0, 0.1272], ["N", 0.1667, 0.1667, 0.1272], ["N", 0.3333, 0.5, 0.1272], ["N", 0.5, 0.8333, 0.1272], ["N", 0.5, 0.3333, 0.1272], ["N", 0.6667, 0.6667, 0.1272], ["N", 0.8333, 1.0, 0.1272], ["N", 0.6667, 0.1667, 0.1272], ["N", 0.8333, 0.5, 0.1272], ["N", 0.0, 0.8333, 0.1272], ["N", 1.0, 0.3333, 0.1272], ["Ga", 0.1667, 0.6667, 0.1699], ["Ga", 0.3333, 1.0, 0.1699], ["Ga", 0.1667, 0.1667, 0.1699], ["Ga", 0.3333, 0.5, 0.1699], ["Ga", 0.5, 0.8333, 0.1699], ["Ga", 0.5, 0.3333, 0.1699], ["Ga", 0.6667, 0.6667, 0.1699], ["Ga", 0.8333, 1.0, 0.1699], ["Ga", 0.6667, 0.1667, 0.1699], ["Ga", 0.8333, 0.5, 0.1699], ["Ga", 0.0, 0.8333, 0.1699], ["Ga", 1.0, 0.3333, 0.1699], ["N", 0.0, 0.5, 0.1839], ["N", 0.1667, 0.8333, 0.1839], ["N", 0.0, 0.0, 0.1839], ["N", 0.1667, 0.3333, 0.1839], ["N", 0.3333, 0.6667, 0.1839], ["N", 0.3333, 0.1667, 0.1839], ["N", 0.5, 0.5, 0.1839], ["N", 0.6667, 0.8333, 0.1839], ["N", 0.5, 0.0, 0.1839], ["N", 0.6667, 0.3333, 0.1839], ["N", 0.8333, 0.6667, 0.1839], ["N", 0.8333, 0.1667, 0.1839], ["Ga", 0.0, 0.5, 0.2266], ["Ga", 0.1667, 0.8333, 0.2266], ["Ga", 0.0, 0.0, 0.2266], ["Ga", 0.1667, 0.3333, 0.2266], ["Ga", 0.3333, 0.6667, 0.2266], ["Ga", 0.3333, 0.1667, 0.2266], ["Ga", 0.5, 0.5, 0.2266], ["Ga", 0.6667, 0.8333, 0.2266], ["Ga", 0.5, 0.0, 0.2266], ["Ga", 0.6667, 0.3333, 0.2266], ["Ga", 0.8333, 0.6667, 0.2266], ["Ga", 0.8333, 0.1667, 0.2266], ["N", 0.1667, 0.6667, 0.2405], ["N", 0.3333, 1.0, 0.2405], ["N", 0.1667, 0.1667, 0.2405], ["N", 0.3333, 0.5, 0.2405], ["N", 0.5, 0.8333, 0.2405], ["N", 0.5, 0.3333, 0.2405], ["N", 0.6667, 0.6667, 0.2405], ["N", 0.8333, 1.0, 0.2405], ["N", 0.6667, 0.1667, 0.2405], ["N", 0.8333, 0.5, 0.2405], ["N", 0.0, 0.8333, 0.2405], ["N", 1.0, 0.3333, 0.2405], ["H", 0.3333, 1.0, 0.2628], ["H", 0.1667, 0.1667, 0.2628], ["H", 0.3333, 0.5, 0.2628], ["H", 0.5, 0.8333, 0.2628], ["H", 0.6667, 0.6667, 0.2628], ["H", 0.6667, 0.1667, 0.2628], ["H", 0.8333, 0.5, 0.2628], ["H", 0.0, 0.8333, 0.2628], ["H", 1.0, 0.3333, 0.2628], ["O", 0.9734, 0.6959, 0.9162], ["O", 0.653, 0.8223, 0.957], ["Al", 0.527, 0.7505, 0.7851], ["O", 0.5757, 0.0063, 0.7615], ["N", 0.1934, 0.5573, 0.7088], ["O", 0.8092, 0.9978, 0.7452], ["Al", 0.5483, 0.3741, 0.8727], ["O", 0.9767, 0.824, 0.8615], ["N", 0.5603, 0.0065, 0.863], ["Al", 0.8717, 0.5465, 0.9408], ["O", 0.7031, 0.1057, 0.9158], ["O", 0.8849, 0.4144, 0.6959], ["Al", 0.8133, 0.4768, 0.6679], ["O", 0.8023, 0.2427, 0.7387], ["O", 0.7836, 0.8042, 0.9068], ["O", 0.914, 0.1976, 0.7807], ["O", 0.2971, 0.1269, 0.7546], ["Al", 0.824, 0.3996, 0.8767], ["O", 0.4786, 0.8457, 0.9223], ["O", 0.5902, 0.2532, 0.7529], ["Sn", 0.2738, 0.4958, 0.6769], ["Al", 0.7252, 0.7501, 0.8167], ["N", 0.1965, 0.8228, 0.9588], ["N", 0.1112, 0.2055, 0.752], ["Al", 0.0923, 0.0243, 0.7698], ["Al", 0.8878, 0.9103, 0.8766], ["O", 0.2535, 0.6264, 0.8604], ["Al", 0.287, 0.1283, 0.8197], ["O", 0.7768, 0.5315, 0.7465], ["Al", 0.282, 0.2664, 0.7335], ["O", 0.2983, 0.8795, 0.7531], ["O", 0.456, 0.3939, 0.7462], ["N", 0.1992, 0.3105, 0.9514], ["Al", 0.1465, 0.6487, 0.8847], ["O", 0.4881, 0.5231, 0.9575], ["Al", 0.8775, 0.0294, 0.6723], ["Al", 0.384, 0.3508, 0.944], ["N", 0.3566, 0.1969, 0.6535], ["Al", 0.6207, 0.5061, 0.7301], ["Al", 0.7443, 0.4689, 0.817], ["O", 0.8696, 0.2745, 0.8697], ["O", 0.0298, 0.2977, 0.8278], ["Al", 0.8642, 0.2656, 0.8106], ["N", 0.8106, 0.1421, 0.6522], ["O", 0.8324, 0.6667, 0.8169], ["O", 0.5783, 0.4006, 0.8018], ["Sn", 0.1527, 0.3258, 0.7907], ["N", 0.2455, 0.8265, 0.8989], ["Al", 0.74, 0.0981, 0.8791], ["Al", 0.8263, 0.8618, 0.7315], ["Al", 0.0324, 0.5641, 0.7098], ["Sn", 0.2587, 0.6578, 0.7481], ["N", 0.1932, 0.3465, 0.8833], ["O", 0.6772, 0.6874, 0.7199], ["N", 0.1132, 0.986, 0.8088], ["O", 0.4741, 0.6199, 0.9006], ["O", 0.0297, 0.0364, 0.653], ["Al", 0.464, 0.2739, 0.7746], ["Al", 0.6126, 0.11, 0.7286], ["O", 0.8233, 0.6445, 0.6534], ["O", 0.6601, 0.3508, 0.649], ["N", 0.1329, 0.3237, 0.6545], ["Al", 0.6309, 0.0031, 0.6665], ["N", 0.9631, 0.858, 0.7528], ["Sn", 0.2636, 0.1932, 0.8854], ["Al", 0.0169, 0.2528, 0.8648], ["Al", 0.9315, 0.179, 0.7378], ["O", 0.9446, 0.4533, 0.9605], ["N", 0.6939, 0.8661, 0.6553], ["O", 0.3459, 0.6634, 0.9603], ["N", 0.6786, 0.3493, 0.8513], ["Al", 0.0248, 0.8048, 0.8225], ["O", 0.1775, 0.8786, 0.6545], ["O", 0.7908, 0.1232, 0.9641], ["O", 0.5124, 0.5142, 0.6528], ["N", 0.3162, 0.2927, 0.8014], ["O", 0.6661, 0.2904, 0.9592], ["O", 0.4494, 0.0746, 0.707], ["Al", 0.6336, 0.9809, 0.9448], ["Al", 0.0394, 0.1326, 0.9375], ["Al", 0.7726, 0.3677, 0.7575], ["Al", 0.193, 0.1824, 0.6722], ["N", 0.6994, 0.8875, 0.8012], ["O", 0.4386, 0.3395, 0.9077], ["Al", 0.4563, 0.4616, 0.8166], ["O", 0.3817, 0.2029, 0.9612], ["Al", 0.5018, 0.1541, 0.9464], ["O", 0.4808, 0.003, 0.6515], ["Al", 0.7396, 0.0398, 0.7783], ["N", 0.0436, 0.6088, 0.7496], ["O", 0.4275, 0.1001, 0.8037], ["O", 0.5678, 0.6244, 0.7995], ["N", 0.9676, 0.9682, 0.9578], ["N", 0.1811, 0.5282, 0.7871], ["Al", 0.297, 0.0081, 0.7286], ["O", 0.1717, 0.5659, 0.9165], ["O", 0.3618, 0.6647, 0.6527], ["O", 0.504, 0.4974, 0.8571], ["N", 0.0901, 0.0428, 0.9057], ["O", 0.6367, 0.4592, 0.6939], ["Al", 0.1445, 0.3954, 0.9217], ["O", 0.4405, 0.0938, 0.9121], ["Al", 0.2816, 0.7476, 0.9358], ["O", 0.8164, 0.4017, 0.9146], ["O", 0.5103, 0.0132, 0.9639], ["O", 0.9938, 0.7053, 0.7016], ["Al", 0.4232, 0.9533, 0.7828], ["O", 0.7161, 0.5545, 0.8864], ["Al", 0.5952, 0.9391, 0.8275], ["O", 0.9734, 0.2496, 0.9237], ["Al", 0.3461, 0.0344, 0.6714], ["O", 0.9605, 0.1811, 0.6985], ["Al", 0.9447, 0.3045, 0.6711], ["O", 0.887, 0.0663, 0.8707], ["O", 0.6521, 0.018, 0.7027], ["Al", 0.8141, 0.8025, 0.9455], ["N", 0.1963, 0.0321, 0.6989], ["O", 0.7192, 0.7861, 0.8549], ["Al", 0.6335, 0.6573, 0.8826], ["Al", 0.2737, 0.6449, 0.8209], ["O", 0.8852, 0.8837, 0.6933], ["N", 0.8004, 0.6418, 0.9599], ["Al", 0.5644, 0.1604, 0.8364], ["O", 0.9528, 0.4601, 0.6482], ["Al", 0.0322, 0.5627, 0.7884], ["O", 0.104, 0.7003, 0.8147], ["Al", 0.3403, 0.5206, 0.8675], ["N", 0.423, 0.8155, 0.8074], ["N", 0.6883, 0.1225, 0.8144], ["Al", 0.4366, 0.9499, 0.8948], ["Al", 0.05, 0.8745, 0.6827], ["Al", 0.8976, 0.6681, 0.8821], ["O", 0.3394, 0.5242, 0.8284], ["Sn", 0.6858, 0.6937, 0.6745], ["Al", 0.9449, 0.6958, 0.7414], ["N", 0.3916, 0.1953, 0.8545], ["O", 0.9714, 0.5674, 0.869], ["Sn", 0.1367, 0.8975, 0.9255], ["N", 0.8548, 0.4187, 0.7958], ["Al", 0.5161, 0.3589, 0.6655], ["Al", 0.8243, 0.272, 0.9397], ["O", 0.451, 0.6989, 0.7511], ["O", 0.3012, 0.3333, 0.6974], ["Al", 0.4879, 0.6768, 0.9389]]}, "definitions": "The barrier for holes is the channel's valence edge less the insulator's, and that for electrons is the insulator's conduction edge less the channel's. By our own rule, the glass's valence edge passes over one filled level for every 20 anions, which in oxides usually puts it 0.2 to 0.7 eV under the highest, and with nitrogen can put it further. Its conduction edge passes over up to as many empty levels that are spread over fewer than ten atoms.", "run_times": ["r²SCAN and HSE06 on the channel's crystal (4 atoms): 11 s on 16 vCPUs (Intel Xeon).", "melt, quench and vibrations of the glass with PET-MAD, 6 runs (122 atoms): 2,709 to 3,276 s each on 4 vCPUs (AMD EPYC).", "r²SCAN relaxation of the glass in the DFT code, with no result: 1,036 s on 16 vCPUs (AMD EPYC).", "r²SCAN relaxation of the glass in the DFT code, 5 runs (122 atoms): 133 to 293 s each on 16 vCPUs (AMD EPYC, Intel Xeon).", "levels of the glass in the DFT code, once with HSE06 and twice with dielectric-dependent PBE0, 5 runs (122 atoms): 139 to 226 s each on 16 vCPUs (AMD EPYC).", "melt and quench of the insulator on the channel with PET-MAD, 10 runs (312 atoms): 953 to 3,172 s each on 16 vCPUs (AMD EPYC, Intel Xeon).", "r²SCAN relaxation of the stack in the DFT code, 10 runs (402 atoms): 308 to 864 s each on 16 vCPUs (AMD EPYC, Intel Xeon)."]}